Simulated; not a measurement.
{"formula": "NaHg2AcF8", "space_group": "P2/m", "property": "refractive index and optical absorption", "method": {"name": "r²SCAN by independent particles, moved to HSE06's gap, without excitons, local fields, phonons or spin–orbit coupling", "program": "dft", "known_error": "In our tests on 54 crystals with direct gaps over 1.2 eV, it missed the refractive index measured below the gap by 3% on average, while Abbe numbers were about a quarter too high, and absorption near the edge was often only half the measured."}, "notes": ["If p, d or f levels of Hg form a band edge, spin–orbit coupling mixes them, which can brighten a weak or forbidden transition, though not one that parity forbids, and can shrink the spread between polarisations.", "The onsets rest on HSE06's gap, which is too narrow in such halides, and leave out excitons, which lower a real edge and so take back part of that error. In our tests on five, that gap lay from 1.5 eV under the measured edge of absorption to 0.3 above it.", "The remaining notes are on the crystal's structure and ground state.", "The gap of a halide in r²SCAN is typically 25 to 35% too narrow, by our tests.", "With spin–orbit coupling a gap in r²SCAN is usually too narrow, so it needn't be nearer the real one than the gap without."], "caution": "Some of these results are doubtful; see the notes after them.", "structure": {"cell": {"a": 5.603, "b": 4.045, "c": 8.225, "beta": 90.66}, "sites": [["Na", "1a", 0, 0, 0], ["Hg", "2n", 0.4706, 0.5, 0.7843], ["Ac", "1c", 0, 0, 0.5], ["F", "2m", 0.2153, 0, 0.7678], ["F", "2m", 0.3045, 0, 0.2844], ["F", "2n", 0.2476, 0.5, 0.0248], ["F", "2n", 0.2538, 0.5, 0.5387]], "relaxed_in": "r²SCAN", "starting_structure": "a calculated one from the Alexandria database"}, "values": {"refractive_index_at_long_wavelengths": 1.61, "electronic_permittivity": 2.58, "refractive_index_at_589_nm": 1.63, "refractive_index_at_589_nm_by_polarisation": {"at 43° from a": 1.61, "along b": 1.63, "at 44° from c": 1.64}, "birefringence_at_long_wavelengths": 0.031, "birefringence_at_589_nm": 0.034, "abbe_number": 46, "onset_of_direct_absorption_at_1_per_μm_eV": 4.77, "onset_above_band_gap_eV": 0.59, "onset_of_direct_absorption_at_10_per_μm_eV": 5.69, "direct_absorption_at_589_nm_per_μm": 0, "efficiency_of_an_ideal_solar_cell_0.5_μm_thick_by_direct_absorption_percent": 0.0}, "ground_state": {"method": "r²SCAN", "program": "dft", "energy_above_hull_meV_per_atom": 66, "magnetic_order": "none"}, "notes_on_the_results": {"notes": ["Every transition is moved up by 1.35 eV, which makes the least direct gap 4.37 eV, as in HSE06. The band gap in HSE06 is 4.18 eV, and without phonons nothing is absorbed between the two.", "The transition across r²SCAN's least direct gap, at Γ, is weak: its Kane energy 2|p|²/m is 0.13 eV, as a mean over polarisations. The first transition at that point whose mean Kane energy is 1 eV or more lies 2.24 eV higher.", "Direct absorption that is under 1 per μm, but can still matter in a thick piece, begins at the least direct gap of 4.37 eV.", "Some polarisation reaches 1 per μm at 4.53 eV, and at 5.06 eV all of them do, a spread of 0.53 eV. The first polarisation lies at 34° from a and the last along b, 90° apart.", "Up to 11 eV, the mean ε₂, smoothed by 0.1 eV, has a peak of 1.4 at 8.0 eV.", "Spin–orbit coupling, which is left out, narrows the least direct gap by 0.13 eV, and may move the onsets by as much.", "The remaining notes are on the crystal's structure and ground state.", "The crystal's relaxation began in space group P-1 with 12 atoms in the primitive cell, and ended within 0.03 Å of the higher symmetry of space group P2/m."]}, "run_times": {"this_property": ["HSE06 single point with band energies (12 atoms, 64 k-points, bands at 1 k-point): 32 s on 16 vCPUs (Intel Xeon).", "r²SCAN single point with independent-particle optics, 2 runs (12 atoms, 96 k-points): 58 s (1 k-point for the optics, 33 empty bands) and 13 min (52 empty bands, k·p interpolation between the k-points) on 4 vCPUs (Intel Xeon).", "Together these used 63 vCPU-minutes."]}}